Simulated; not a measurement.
{"formula": "Pb2Bi2S5", "space_group": "P-3m1", "property": "refractive index and optical absorption", "method": {"name": "r²SCAN with spin–orbit coupling, by independent particles, with the shift that would give HSE06's gap without the coupling, and without excitons, local fields or phonons", "program": "dft", "known_error": "In our tests it missed 15 measured gaps of compounds of Tl, Pb or Bi by 0.4 eV on average, mostly too low, and eight refractive indices were 4% too high."}, "notes": ["Each transition is smeared by 0.1 eV, which limits how well an onset is placed.", "Local fields would lower the index and the absorption most for light polarised perpendicular to its layers. In our tests on four layered semiconductors, that index less the one within the layers was 0.2 to 0.6 too high, so a large birefringence may be half the real one, and a small one many times too small or of the wrong sign.", "The remaining notes are on the crystal's structure and ground state.", "The ground state's two gaps alone don't show whether spin–orbit coupling has inverted the bands.", "Without spin–orbit coupling, the gap in r²SCAN+rVV10 of a compound of Pb, Bi or Po can be far wider than the real one, as it is in PbTe and Bi₂Te₃.", "With spin–orbit coupling a gap in r²SCAN+rVV10 is usually too narrow, unless the bands are inverted, so it needn't be nearer the real one than the gap without."], "values": {"refractive_index_at_long_wavelengths": 4.03, "electronic_permittivity": 16.3, "refractive_index_at_589_nm": 4.85, "refractive_index_at_589_nm_by_polarisation": {"across c": 4.91, "along c": 4.74}, "birefringence_at_long_wavelengths": 0.215, "birefringence_at_589_nm": 0.168, "abbe_number": null, "onset_of_direct_absorption_at_1_per_μm_eV": 0.79, "onset_above_band_gap_eV": 0.07, "onset_of_direct_absorption_at_10_per_μm_eV": 1.42, "direct_absorption_at_589_nm_per_μm": 26, "efficiency_of_an_ideal_solar_cell_0.5_μm_thick_by_direct_absorption_percent": 22.4}, "structure": {"cell": {"a": 4.089, "c": 16.252}, "sites": [["Pb", "2d", "1/3", "2/3", 0.1093], ["Bi", "2c", 0, 0, 0.3308], ["S", "1a", 0, 0, 0], ["S", "2d", "1/3", "2/3", 0.4156], ["S", "2d", "1/3", "2/3", 0.7826]], "relaxed_in": "r²SCAN+rVV10", "starting_structure": "a calculated one from the Alexandria database"}, "ground_state": {"method": "r²SCAN+rVV10", "program": "dft", "energy_above_hull_meV_per_atom": 23, "magnetic_order": "none"}, "notes_on_the_results": {"notes": ["Every transition is moved up by 0.20 eV, which without the coupling would make the least direct gap 1.27 eV, as in HSE06. The coupling narrows r²SCAN's least direct gap by 0.56 eV, to 0.52 eV, which the shift makes 0.72 eV. It narrows r²SCAN's band gap by 0.56 eV, and the same change turns the 1.27 eV in HSE06 into 0.71 eV.", "The polarisations' onsets lie close together: their spread, from where one reaches 1 per μm to where all do, is 0.02 eV.", "Up to 8 eV, the mean ε₂, smoothed by 0.1 eV, has peaks of 17 at 2.3 eV and 26 at 3.0 eV.", "Light of 589 nm lies above the direct gap, so the index there is the real part of a complex one, which we haven't tested and which can change fast with the wavelength. The mean index doesn't rise from 656 nm to 486, where it is 4.50 and 4.13, so it has no Abbe number.", "Sunlight (AM1.5G) offers 60.1 mA/cm² above the band gap of 0.71 eV, of which a film 500 nm thick on a mirror, with no reflection at its front, absorbs 56.1. With only the radiative loss of a perfect absorber with that gap, a film's efficiency would be 22.4%.", "Without the coupling, by the same functional and shift, absorption would reach 1 per μm at 1.56 eV, which is 0.29 eV above its band gap of 1.27 eV; the spread between polarisations would be 0.27 eV; at 589 nm the absorption would be 8.1 per μm and the index 4.41; a film's efficiency would be 26.9%."]}, "run_times": {"this_property": ["r²SCAN single point, 2 runs (9 atoms): 6 s (225 k-points) and 8 s (72 k-points) on 4 vCPUs.", "r²SCAN single point with band energies, 2 runs (9 atoms, 72 k-points): 6 s (bands at 20 k-points) and 8 s (bands at 59 k-points) on 4 vCPUs (AMD EPYC).", "HSE06 single point with band energies (9 atoms, 98 k-points, bands at 5 k-points): 14 s on 16 vCPUs (AMD EPYC).", "r²SCAN+SOC single point with band energies (9 atoms, 72 k-points, with a search for the band edges over many further k-points): 4 s on 16 vCPUs (AMD EPYC).", "r²SCAN+SOC ground state and band symmetries (9 atoms, 72 k-points): 14 s on 16 vCPUs (AMD EPYC).", "r²SCAN+SOC single point with independent-particle optics (9 atoms, 225 k-points, 6,075-point k-mesh for the optics, 174 bands): 10 min on 16 vCPUs (Intel Xeon).", "r²SCAN single point with independent-particle optics (9 atoms, 225 k-points, 6,075-point k-mesh for the optics, 87 bands): 30 s on 16 vCPUs (AMD EPYC).", "r²SCAN single point with independent-particle optics (9 atoms, 98 k-points, 87 bands, k·p interpolation between the k-points): 36 s on 4 vCPUs (Intel Xeon).", "Together these used 3.0 vCPU-hours."]}}